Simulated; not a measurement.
{"property": "XPS core-level shifts at a defect", "host": "wurtzite GaN", "formula": "GaN", "space_group": "P6_3mc", "defect": "N on a site of Ga", "symbol": "N_Ga(0)", "charge": 0, "series": ["Core-level shifts of the host's atoms around native defects in wurtzite GaN"], "method": "Every value is calculated by DFT, and not measured, in the plane-wave PAW program VASP 6.6.1. The cell has 156 sites, on a lattice from r²SCAN in our DFT code, with one mean-value k-point, a cutoff of 410 eV, a finer grid for the density than usual and the PAW files Ga_d_GW and N. The start is the lowest state of this charge in an earlier search of many sites, shapes and spins, in r²SCAN and HSE06. Its relaxation is in the meta-GGA r²SCAN, as a closed shell. That state's bonds, charges and core levels are used to choose at most three atoms, within 5.5 Å of the defect. On that structure, r²SCAN, the screened hybrid HSE06 and the GGA PBEsol give each one's binding energy as the difference of two total energies (ΔSCF), without and with a whole core hole. Its electron leaves the cell, the valence electrons relax, and the atoms and the other core electrons are held. The hole has no spin, and there is no spin–orbit coupling. Such an energy holds a constant of the PAW file, so only its shift is given, from a reference in the same supercell. Our own code aligns each cell with the perfect one by its far atoms' core levels, and takes out the potential of a charged defect's images, as Kumagai and Oba's point charges (Phys. Rev. B 89, 195205) in the crystal's calculated static permittivity. Bader charges are from critic2, with the smooth valence density summed in the whole density's basins, so they can differ from all-electron ones. The warm-ups start from neutral atoms' density, which in a charged cell draws a harmless warning from VASP's mixer (BRMIX).", "definitions": "A positive shift is to a higher binding energy. It's that between two peaks of one sample, with one Fermi level, in the limit of few defects. A defect that moves the Fermi level also moves all the peaks together, which isn't counted. A charged defect's own potential is counted, with no screening by free carriers or by a nearby defect of the other sign. The initial-state part is from the Kohn–Sham core level in the ground state, and the screening part is the rest, which is negative where the electrons screen the hole better than at the reference. The final state is the one that an SCF with a closed shell reached, and there are no satellites, widths or intensities. Few atoms lie beside a dilute defect, so a shift doesn't show that its peak could be seen. A small v is a vacancy.", "lab_check": "This method missed its lab check, whose mark was a mean miss of 25%. On 36 shifts of a host's atom with one or two known bonds changed, r²SCAN's mean miss was 0.63 eV, or 56% of the measured shifts' mean size (59% in HSE06 and 52% in PBEsol). Of the 34 that were measured at 0.3 eV or more, it gave 33 the right sign and 1 almost no shift, but it gave the smaller shift of Si–H in silicon the wrong sign. All are lines of O, C, Si, Ge or As, so no metal's line was checked, and none was measured at a lone defect in a bulk crystal. They are of the same bond at a surface, at an interface or in a film, where its strain, screening and charge differ. Our shift was too large in 13 of the 14 where our defect was charged (mostly O–H), and too small in 15 of the 22 where it was neutral. On 6 shifts between two forms of a guest, mostly in heavily doped or implanted samples, r²SCAN's mean miss was 2.55 eV (89%), with every sign right. Most of that miss is from two shifts in SiO₂ between forms of opposite charge, which it made about 2.5 times too large.", "known_error": "In our tests in r²SCAN, a cell about twice as large moved 35 shifts at 16 charged defects by a mean 0.02 eV (1.5% of their mean size) and at most 0.08, and 12 shifts at 6 neutral ones by a mean 0.04 eV (6%) and at most 0.15, at a deep defect in silicon. A cutoff of 600 eV with harder PAW files for the light elements moved 20 shifts by a mean 0.01 eV (0.7%). Like atoms' core levels in the perfect cells differ by up to 0.04 eV, and mostly by under 0.01, so a shift of under 0.1 eV means little. Searching 47 defects again, with three times the random moves, found a state that was over 0.1 eV lower at 5 of their 154 stable charges (3%), all in oxides.", "lines": [{"line": "N 1s", "atom": "N1", "which": "part of the defect itself, on no site of N's own or sharing one", "neighbours_in_r²SCAN": "3 N at 1.55 Å", "Bader_charge_in_r²SCAN_e": -0.01, "against": "the line of N in the perfect crystal", "shift_eV": {"r²SCAN": 3.68, "HSE06": 3.79, "PBEsol": 3.55}, "agreement_between_methods": "The three methods agree on the sign. They span 0.24 eV, or 7% of their mean size.", "parts_in_r²SCAN_eV": {"initial_state": 3.43, "screening": 0.25}, "alignment_and_images_included_in_r²SCAN_eV": -0.05, "reference_sites_in_r²SCAN": [{"neighbours": "4 Ga at 1.95 Å", "Bader_charge_e": -1.61}]}, {"line": "N 1s", "atom": "N5", "which": "of the N at and around the defect, the one with the largest negative initial-state shift, which is on or near a site of its own, 2.7 Å from the nearest part of the defect", "neighbours_in_r²SCAN": "3 Ga at 1.84 Å", "Bader_charge_in_r²SCAN_e": -1.6, "against": "the line of N in the perfect crystal", "shift_eV": {"r²SCAN": -1.73, "HSE06": -1.82, "PBEsol": -1.65}, "agreement_between_methods": "The three methods agree on the sign. They span 0.17 eV, or 10% of their mean size.", "parts_in_r²SCAN_eV": {"initial_state": -1.76, "screening": 0.03}, "alignment_and_images_included_in_r²SCAN_eV": -0.05, "reference_sites_in_r²SCAN": [{"neighbours": "4 Ga at 1.95 Å", "Bader_charge_e": -1.61}]}, {"line": "Ga 2p", "atom": "Ga17", "which": "of the Ga at and around the defect, the one with the largest initial-state shift, which is on or near a site of its own, 3.4 Å from the nearest part of the defect", "neighbours_in_r²SCAN": "4 N at 1.84 to 1.97 Å", "Bader_charge_in_r²SCAN_e": 1.62, "against": "the line of Ga in the perfect crystal", "shift_eV": {"r²SCAN": -0.57, "HSE06": -0.6, "PBEsol": -0.53}, "agreement_between_methods": "The three methods agree on the sign. They span 0.07 eV, or 12% of their mean size.", "parts_in_r²SCAN_eV": {"initial_state": -0.55, "screening": -0.02}, "alignment_and_images_included_in_r²SCAN_eV": -0.05, "reference_sites_in_r²SCAN": [{"neighbours": "4 N at 1.95 Å", "Bader_charge_e": 1.61}]}], "structure_in_r²SCAN": {"shape": "One N lies on a 4-fold site of Ga, with 3 N at 1.55 Å.", "largest_force_eV_per_Å": 0.04, "triplet_above_the_closed_shell_at_this_structure_and_k_point_eV": 1.8, "nearest_and_most_shifted_atoms": {"columns": "atom, x, y and z (Å from the defect's middle), Bader charge (e), and initial-state shift (eV; Ga 2p and N 1s) from its own site in the perfect crystal, or for one of the defect's own atoms from its reference", "rows": ["N1 0.000 0.000 0.000 -0.01 +3.43", "N2 -1.277 -0.739 -0.461 -1.08 +1.49", "N3 1.282 -0.737 -0.456 -1.08 +1.49", "N4 0.002 1.484 -0.458 -1.08 +1.48", "N5 0.005 0.006 2.669 -1.60 -1.76", "Ga6 1.543 -0.887 -2.420 +1.60 +0.13", "Ga7 -0.003 1.785 -2.422 +1.60 +0.13", "Ga8 -1.546 -0.892 -2.426 +1.60 +0.14", "Ga9 -1.506 -2.674 0.259 +1.60 +0.38", "Ga10 -3.069 0.029 0.258 +1.60 +0.37", "Ga11 3.070 0.032 0.266 +1.60 +0.37", "Ga12 -1.556 2.651 0.261 +1.60 +0.36", "Ga13 1.516 -2.675 0.266 +1.60 +0.37", "Ga14 1.560 2.653 0.268 +1.60 +0.37", "N15 -0.002 0.002 -3.117 -1.62 -0.14", "Ga16 -1.573 -0.906 2.900 +1.63 -0.54", "Ga17 1.581 -0.907 2.903 +1.62 -0.55", "Ga18 0.004 1.828 2.904 +1.62 -0.55"]}, "primitive_cell_Å": ["3.1839 0.0000 0.0000", "-1.5920 2.7574 0.0000", "0.0000 0.0000 5.1846"], "supercell_matrix": [[3, -1, 1], [-2, -3, 2], [1, -2, -2]], "nearest_image_Å": 12.6}, "run_times": ["r²SCAN relaxation in VASP, with core levels and a triplet's single point (156 atoms): 1,138 s on 16 vCPUs (AMD EPYC).", "r²SCAN relaxation of the perfect cell in VASP, with core levels (156 atoms): 701 s on 16 vCPUs (AMD EPYC).", "r²SCAN single point in VASP, and its Bader charges in critic2, 2 runs (156 atoms): 580 to 605 s each on 16 vCPUs (AMD EPYC).", "r²SCAN single points without a core hole and with each, in VASP, from a semilocal warm-up, 3 runs (156 atoms): 970 to 2,856 s each on 16 vCPUs (AMD EPYC).", "HSE06 single point without a core hole, in VASP, from a semilocal warm-up, 2 runs (156 atoms): 2,740 to 3,015 s each on 16 vCPUs (AMD EPYC).", "HSE06 single point with a core hole, in VASP, from a semilocal warm-up, 5 runs (156 atoms): 1,786 to 3,536 s each on 16 vCPUs (AMD EPYC, Intel Xeon).", "PBEsol single points without a core hole and with each, in VASP, from a semilocal warm-up, 3 runs (156 atoms): 486 to 1,182 s each on 16 vCPUs (AMD EPYC).", "PBEsol single point without a core hole, in VASP, from a semilocal warm-up (156 atoms): 181 s on 16 vCPUs (Intel Xeon)."]}